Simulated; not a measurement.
{"formula": "C", "space_group": "P6_3/mmc", "property": "one free layer's structure and bands, and the energy to peel it off the crystal", "method": {"name": "r²SCAN+rVV10", "program": "dft", "known_error": "In our tests its exfoliation energies lay within the wide scatter of measurements for three crystals and 35% under the one measurement for a fourth, and of gapless layers only graphene has been compared, whose work function it put 0.3 eV too low."}, "notes": ["The layer's values leave out spin–orbit coupling.", "The shortest contact between the crystal's layers is C–C.", "The layer was relaxed with about 14 Å of vacuum between its images, keeping its symmetry, and wasn't tested for distortions or unstable vibrations. Its cell is converged to about 0.3% by its stress, with any steps made between relaxations in fixed cells.", "The space group and the ground state are the bulk crystal's, as are the sizes of the errors in the later notes, though their warnings about the method hold for the layer too."], "caution": "The crystal's structure or ground state is in some doubt; see the notes after the results.", "structure": {"free_layer": {"layer_group_in_its_standard_setting": "p6/mmm", "cell": {"a": 2.455, "b": 2.455, "gamma": 120.0}, "columns": ["element", "x", "y", "height_Å"], "atoms": [["C", 0.3333, 0.6667, 0.0], ["C", 0.6667, 0.3333, 0.0]], "relaxed_in": "r²SCAN+rVV10"}, "bulk_crystal": {"cell": {"a": 2.455, "c": 6.679}, "sites": [["C", "2b", 0, 0, 0.25], ["C", "2c", "1/3", "2/3", 0.25]], "relaxed_in": "r²SCAN+rVV10", "starting_structure": "a measured one from the Crystallography Open Database"}}, "values": {"exfoliation_energy_meV_per_Å2": 22.4, "exfoliation_energy_meV_per_atom": 58, "layer_band_gap_eV": 0.0, "layer_work_function_eV": 4.26, "layer_magnetic_order": "none", "layer_thickness_between_outermost_nuclei_Å": 0.0, "layer_strain_when_freed_percent": 0.0, "layer_spacing_in_the_crystal_Å": 3.34, "shortest_contact_between_layers_Å": 3.34}, "measured": ["The measured energy to part the layers is 24.3 meV/Å², with a calculated correction from twisted to ABAB stacking, from 22 to 198 °C, by self-retraction of sheared flakes, on highly ordered pyrolytic graphite (Wang et al., Nature Communications, 2015)."], "ground_state": {"method": "r²SCAN+rVV10", "program": "dft", "energy_above_hull_meV_per_atom": 0, "magnetic_order": "none"}, "notes_on_the_results": {"notes": ["The layer's bands touch or nearly do, so in this method any gap is under 0.05 eV.", "The remaining notes are on the crystal's structure and ground state.", "The ground state's bands, in r²SCAN+rVV10, touch or overlap only slightly, and that functional can close a real gap."]}, "run_times": {"this_property": ["r²SCAN+rVV10 single point, 4 runs: from 2 s (2 atoms, 169 k-points, cell with vacuum) to 8 s (4 atoms, 4,840 k-points) on 4 vCPUs, summing to 17 s.", "r²SCAN+rVV10 single point, 2 runs (4 atoms, 4,840 k-points): 3 to 13 s each on 16 vCPUs (AMD EPYC).", "r²SCAN+rVV10 relaxation in a fixed cell (2 atoms, 484 k-points, cell with vacuum, 1 step): 2 s on 4 vCPUs (AMD EPYC).", "r²SCAN+rVV10 single point with band energies, 3 runs (2 atoms, 169 k-points, cell with vacuum): from 2 s (bands at 6 k-points) to 7 s (bands at 828 k-points) on 4 vCPUs (AMD EPYC), summing to 15 s.", "Together these used 6.5 vCPU-minutes."]}}